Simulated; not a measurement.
{"formula": "VCoGa2", "space_group": "P4/mmm", "property": "optical response and colour of a metal", "method": {"name": "r²SCAN", "program": "dft", "known_error": "In our tests on 21 metals, its reflectance near 633 nm missed the measured one by 4 percentage points in the median, but by 19 to 28 in copper, TiN and AuAl₂, and in an earlier test by 38 in VN."}, "notes": ["The spectrum is that of independent particles, without local fields or spin–orbit coupling. The free electrons' damping isn't calculated, but taken as 0.1 eV. The transitions between bands are smeared by 0.1 eV, and their lifetimes, which would smooth peaks and dips, are left out.", "A reflectance is a flat surface's at normal incidence, and the colour is that of its mirror reflection in daylight. They and ε are means over polarisations. The film is free-standing and has that mean ε, and the sunlight is AM1.5G. The sphere is far smaller than the wavelength, and a value for a range is a mean over photon energy. The dip is the lowest clear local minimum from 390 to 750 nm, and its place is only rough.", "These are the figures of the magnetic order that is given, and can change much with that order. The plasma energy and colour can be far off if the moments are false. Its magnetic order, with its orbitals, has less symmetry than the structure, and so adds to any difference between polarisations. Domains, or warmth, would average that part out.", "The lowest plasmon is taken as the first energy at which ε₁ rises through zero with an ε₂ under 2, or under 5 if that zero is sharp. The strongest peak of energy loss can lie far higher. Over 8 eV ε₁ often grazes zero, so the plasmon can be many eV wide, and another zero could have counted. Its energy hasn't been tested against measurement.", "The remaining notes are on the crystal's structure and ground state.", "r²SCAN puts the magnetic metals Cr, Fe and Co too low in energy beside many of their compounds, so one that has been made can seem unstable, most of all where that element is among its competing phases.", "r²SCAN can give a metal moments that are too large, or that the real one lacks, and can choose the wrong order."], "caution": "The crystal's structure or ground state is in some doubt; see the notes after the results.", "structure": {"cell": {"a": 2.784, "c": 6.588}, "sites": [["V", "1a", 0, 0, 0], ["Co", "1b", 0, 0, 0.5], ["Ga", "2h", 0.5, 0.5, 0.2766]], "relaxed_in": "r²SCAN", "starting_structure": "a calculated one from the Alexandria database"}, "values": {"unscreened_plasma_energy_of_free_electrons_eV": 3.51, "polarisation_of_plasmon_and_onset": "along c", "lowest_plasmon_eV": 18.23, "interband_onset_eV": null, "reflectance_percent": {"450 nm": 42, "550 nm": 48, "633 nm": 53, "650 nm": 53}, "permittivity_at_633_nm": {"ε1": -0.36, "ε2": 19}, "dip_in_reflectance": {"wavelength_nm": 420, "reflectance_percent": 40}, "interband_ε2": {"0.5 eV": 62, "0.75 eV": 53, "1 eV": 41, "1.25 eV": 29, "1.5 eV": 23, "2 eV": 18, "3 eV": 11, "5 eV": 11}, "plasmonic_quality_−ε1/ε2_at_633_nm": 0.02, "colour_CIELAB": {"L*": 76, "a*": 1, "b*": 8, "C*": 8}, "sunlight_absorbed_by_an_opaque_piece_percent": 44, "daylight_through_a_10_nm_film_percent": 28, "width_of_hyperbolic_range_eV": null, "absorption_of_a_small_sphere_in_water_um2_per_um3": {"400 to 700 nm": 16, "700 to 1350 nm": 5.5}, "mean_interband_ε2_from_800_to_2500_nm": 41}, "ground_state": {"method": "r²SCAN", "program": "dft", "energy_above_hull_meV_per_atom": 113, "magnetic_order": "antiferromagnetic"}, "notes_on_the_results": {"notes": ["The free electrons' plasma energy is 3.51 eV (3.4 across c and 3.7 along c). The plasmon is given for light polarised along c, where the crystal conducts best. That polarisation's ε₁ first rises through zero at 2.21 eV, but with an ε₂ of 14 that is too damped to count as a plasmon. The lowest zero that is sharp, or has little loss, is the plasmon at 18.23 eV.", "Up to 8 eV, the mean ε₂ of the transitions between bands has a local peak of 18 at 6.6 eV. For light polarised along c, the ε₂ of the transitions between bands is already over 1 at 0.3 eV, the lowest energy that is looked at, so no onset is given. A clear window, in which it stays under 1 just above the plasmon, is looked for only where the plasmon lies under 5 eV.", "At 633 nm, by axis, ε is 0.51 + 20i across c and −2.1 + 18i along c.", "Between 0.5 and 5 eV, a small sphere of it in water absorbs with its most prominent peak at 4.12 eV, where its cross-section for each volume is 36 μm² per μm³ and ε is 0.95 + 7.4i for the polarisation that absorbs most. The sphere's plasmon needs ε₁ near −3.5 and a small ε₂.", "From 0.38 eV to 0.97 eV, ε₁ is negative for one polarisation and positive for another, and that is the widest of several such stretches. But to count as hyperbolic it has to be larger in size than ε₂ in both, and no such range is 0.05 eV wide. Within that stretch it comes nearest at 0.77 eV, where ε is 6.4 + 55i across c and −24 + 53i along c.", "The order of its spins splits polarisations that the structure makes alike, so its contrast between polarisations and any hyperbolic range may owe something to that order, and aren't given as values.", "The remaining notes are on the crystal's structure and ground state.", "In its magnetic order, a distortion strains the crystal by up to 0.7%, which is averaged out in the structure that is given."]}, "run_times": {"this_property": ["r²SCAN single point with independent-particle optics (8 atoms, 2,304 k-points, 576-point k-mesh for the optics, 111 bands, k·p interpolation between the k-points, spin-polarised): 1.9 min on 16 vCPUs (AMD EPYC)."]}}